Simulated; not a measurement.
{"formula": "LiClO2", "space_group": "P4_2/ncm", "property": "orbital make-up of the electronic states", "method": {"name": "r²SCAN+rVV10, with Löwdin's projections of the states", "program": "our DFT code", "known_error": "In our tests on 61 crystals, our DFT code and VASP agreed within 0.05 eV on a centre and 1 point on a share nine times in ten, but another choice of orbitals often changes a share by 10 to 60% of itself, and typically moves a centre by 0.1 eV, or by 0.3 for an early metal's d and 0.7 for a metal's p."}, "notes": ["Our DFT code projects the states on free atoms' orbitals, made orthogonal by Löwdin's method, and our own script averages over energy, so counts and shares are approximate.", "A shell's centre is the mean energy of the middle 80% of its filled states, over all its element's atoms, and its marks are the means around their 10% and 90% points. Its count includes its share of the bonds, so a formally empty shell has one too.", "What a shell has below the lowest energy that is counted, as in the 2s bands of N, O and F, is left out, so its count can be short.", "Energies are from the valence-band top, and states are counted down to −12 eV. A shell may have gaps between its marks, so its centre is a mean and needn't be a level. Weight in a distant band can pull a mark far out, and the centre too.", "The shares of the highest filled and the lowest empty state are means over any states that are degenerate with them. Those within 0.3 eV can differ, since a flatter band nearby can outweigh that state.", "The rest of the states lies in shells that aren't named, such as most elements' outer s, or in no orbital, as between the atoms. At the lowest empty state it is so large that the named shells are a poor description. Most metals' empty p shells aren't projected on, so their neighbours' counts and shares take in part of that weight.", "The remaining notes are on the crystal's structure and ground state.", "The gap in r²SCAN+rVV10 is typically 20 to 30% too narrow, by our tests."], "structure": {"origin_choice": 2, "cell": {"a": 4.737, "c": 9.741}, "sites": [["Li", "4b", 0.75, 0.25, 0.75], ["Cl", "4e", 0.25, 0.25, 0.0624], ["O", "8i", 0.0575, 0.0575, 0.1564]], "relaxed_in": "r²SCAN+rVV10", "starting_structure": "a measured one from the Crystallography Open Database"}, "values": {"filled_shells": {"Cl 3p": {"electrons_per_atom": 3.6, "centre_eV": -5.8, "lower_mark_eV": -7.7, "upper_mark_eV": -0.4}, "O 2p": {"electrons_per_atom": 4.7, "centre_eV": -3.83, "lower_mark_eV": -7.6, "upper_mark_eV": -1.1}}, "shares_within_0.3_eV_of_the_valence_band_top_percent": {"O 2p": 56, "Cl 3p": 42, "the rest": 2}, "shares_within_0.3_eV_of_the_conduction_band_bottom_percent": {"O 2p": 33, "Cl 3p": 27, "the rest": 39}, "shares_of_the_highest_filled_state_percent": {"O 2p": 57, "Cl 3p": 41, "the rest": 2}, "shares_of_the_lowest_empty_state_percent": {"O 2p": 30, "Cl 3p": 24, "the rest": 45}}, "ground_state": {"method": "r²SCAN+rVV10", "program": "our DFT code", "energy_above_hull_meV_per_atom": 251, "magnetic_order": "none"}, "run_times": {"this_property": ["Our DFT code, r²SCAN+rVV10 single point with density of states (16 atoms, 108 k-points, 864-point k-mesh for the density of states): 12 s on 16 vCPUs (AMD EPYC)."]}}